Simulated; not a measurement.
{"title": "Later ligand exchange, on hydroxylated monoclinic HfO₂(001), with 7.6 bridging OH per nm²: first Ta(NtBu)(NEt₂)₃ binds at O–H and loses NEt₂ as HNEt₂; and in this step the grafted group loses NEt₂ as HNEt₂ to another O–H", "sort": "later ligand exchange", "process": "Steps of this sort occur in a precursor's half-cycle of atomic layer deposition. These molecules and this surface are one of many combinations that were calculated for comparison, and need not be a working process.", "equation": "O–H* + O–Ta(NtBu)(NEt₂)₂* → (O)₂Ta(NtBu)(NEt₂)* + HNEt₂", "notation": "A star marks what is bound to the surface. The atoms before a grafted atom count the surface's hydrogens that its ligands have taken, and it may be bonded to more. NtBu is tert-butylimido and NEt₂ is diethylamido.", "surface": "hydroxylated monoclinic HfO₂(001), with 7.6 bridging OH per nm², carrying the product of O–H* + Ta(NtBu)(NEt₂)₃ → O–Ta(NtBu)(NEt₂)₂* + HNEt₂. Its Ta atom is bonded to two O and one OH of the face's own", "molecules": ["Ta(NtBu)(NEt₂)₃, (tert-butylimido)tris(diethylamido)tantalum (TBTDET)", "HNEt₂, diethylamine"], "series": [{"series": "on several surfaces: first Ta(NtBu)(NEt₂)₃ binds at X–H and loses NEt₂ as HNEt₂; and in this step the grafted group loses NEt₂ as HNEt₂ to another X–H", "what_changes": "the surface", "here": "hydroxylated monoclinic HfO₂(001), with 7.6 bridging OH per nm²"}, {"series": "on hydroxylated monoclinic HfO₂(001), with 7.6 bridging OH per nm²: Ta(NtBu)(NEt₂)₃ loses one NEt₂ after another, the first as it arrives from the gas", "what_changes": "the number of ligands already lost", "here": 1}], "method": {"slab": "The slab was cut from the bulk crystal, with 4 trilayers, of which the lowest is held. Water was split on it, at places that were sought with the learned potential PET-MAD and ranked in r²SCAN+rVV10. Its back has the same ending, which is held too. The cell has r²SCAN+rVV10's own lattice constants. For this record DFT relaxed all but the 36 held atoms of the slab's 164 (Hf₃₂TaC₁₂H₄₄N₃O₇₂), in a periodic cell of 10.18 by 10.37 Å at 90° (1.06 nm²) that is 30 Å high. Any DFT that went into making the slab beforehand, as for its lattice constants, was done in our DFT code, another plane-wave PAW code.", "dft": "Plane-wave PAW DFT in VASP 6.6.1, with a cutoff of 500 eV, the Γ point alone, Gaussian smearing of 0.01 eV and a dipole correction. Each gas is one molecule in a box, at the same cutoff. The PAW datasets are VASP's C_GW_new, H_GW, Hf_sv_GW, N_GW_new, O_GW_new and Ta_sv_GW, whose projectors are applied in real space on slabs. Structures were converged on r²SCAN+rVV10's own forces, to 0.03 eV/Å unless a doubt says otherwise, by our optimiser, in which a learned potential only chooses the next point. Each energy is then a single point from a fresh start, with its total moment held at a whole number. Where a closed shell on a slab had orbitals that polarise easily, or a narrow gap, a start with opposed moments was tried too, and a triplet if that won, if the gap was narrow or, in r²SCAN+rVV10, if one atom had filled and empty levels close together. A molecule with a small gap was tried at other total moments. Other methods began from r²SCAN+rVV10's moments, and on a slab kept an open shell's total. The lowest state is given, and that search can miss a lower one. The values in HSE06-D3(BJ), rev-vdW-DF2 and RPBE are such single points on r²SCAN+rVV10's structures, and not those methods' own minima or saddles. RPBE has no dispersion term, so can put a state that dispersion binds, as it does a large adsorbed molecule, far too high. Short launches in RPBE start each run, seed its spins, and print the charges of r²SCAN+rVV10's orbitals, which they then hold still. Their energies and forces, of which VASP can warn, aren't used.", "search": "Paths were searched with the potential PET-MAD (PET-MAD-S 1.6, learned from r²SCAN without spin), with D3(BJ) added. From 24 choices of reacting atoms it relaxed 215 poses with the bonds half made, tried to climb from 32 of them to saddles, and drove the bonds from 20 other starts, and found 30 paths, repeats included. The choices were of these sorts: at an OH bonded to two Hf and one Ta, with that group's own hydrogen; at an OH bonded to two Hf, with that group's own hydrogen; at an OH bonded to two Hf, with the proton of a neighbour, an OH bonded to two Hf; at an OH bonded to two Hf and one Ta, with the proton of a neighbour, an OH bonded to two Hf; at an O atom bonded to three Hf, with the proton of a neighbour, an OH bonded to two Hf; at an O atom bonded to two Hf, with the proton of a neighbour, an OH bonded to two Hf; with the proton of an OH bonded to two Hf, the Ta keeping the bonds that it has. A second learned potential made 189 further searches for saddles. The path that is given began as the second potential's proposal. 8 of the lowest paths were then tried in DFT. The record gives one that runs downhill from the gas if there is one, and otherwise the lowest, preferring those without side reactions. Each saddle has a negative curvature in DFT, and was followed down on both sides. A lower path, or another reaction altogether, may exist.", "zero_point_terms": "They are harmonic, from the vibrations of 17 atoms at and around the reacting bonds, with all the others held. Each is for r²SCAN+rVV10's own states, and needn't suit a method whose value is between others. None is given for a value whose free molecule isn't wholly among those atoms. DFT's are from central differences of 0.03 Å, which soften the turning of an X–H, so that a free H₂'s or HF's reads up to about 200i cm⁻¹. "}, "known_errors": ["This sort of step missed our check against measurements. Against 4 measured apparent activation energies, of silanes with silica's OH and of water with Al–CH₃, with zero-point terms added, r²SCAN+rVV10 was off by 0.27 eV on average (31% of their mean size), and too low in 2. On the same structures the error was 0.26 eV (30%) in HSE06-D3(BJ), 0.28 eV (33%) in rev-vdW-DF2, 0.48 eV (56%) in RPBE. Of 5 differences over 0.3 eV between those cases, r²SCAN+rVV10 had the right sign in 3, and was off by 0.45 eV (55%) on average. One reference was measured in supercritical CO₂, and one is our slope through two measured rates. No barrier of a metal precursor, or on a nitride, was checked. As a rough test of energies, one molecule's ligand exchanges in r²SCAN+rVV10 released this share of a whole cycle's measured heat, which includes the film's condensation: 72% for Al₂O₃. These checks, and any counts of repeated searches, are from calculations in our DFT code, another code. On our DFT code's structures for 81 cases, VASP's barriers and energies differed from that code's by a mean 0.016 eV in r²SCAN+rVV10 (1.4% of their mean size), by 0.009 eV or less in HSE06-D3(BJ) and RPBE (under 1%), and by 0.031 eV in rev-vdW-DF2 (3%). In the 38 quickest of 64 cases that were repeated whole, r²SCAN+rVV10's values differed by a median 0.013 eV (1%). But three of those searches ended with another path or site, and had values up to fourfold, or 1.5 eV, apart.", "In 97 random steps of this kind, searched with one potential, a second search with twice the tries found a path more than 0.1 eV lower, or one with no barrier, in 16, where barriers averaged 0.9 eV. Three slower ones hadn't ended, and neither search can find a mechanism that wasn't among its routes.", "In our DFT code, a finer k-mesh moved barriers and reaction energies by under 0.01 eV on average (under 1%), and by 0.17 eV at most.", "Energies are electronic ones, extrapolated to no smearing, with no zero-point, thermal or entropy terms and no spin–orbit coupling. They hold for this slab and coverage, and the slab's size wasn't varied for this case."], "doubts": ["Some of these results are doubtful; see the notes after them."], "reacting_bonds": {"site_and_mechanism": "at an OH bonded to two Hf and one Ta, with that group's own hydrogen", "bonds_to_form": ["H118–N152"], "bonds_to_break": ["O115–H118"], "bonds_free_to_break_or_stay": ["Hf99–N152", "Ta120–N152"]}, "outcome": "One saddle was found on the path. The path's largest rise is from the surface before the step to the products apart.", "values": [{"quantity": "barrier", "definition": "The energy of the saddle less that of the surface before the step. The path itself starts 0.32 eV above the latter, and no barrier between those two was calculated.", "eV": {"r²SCAN+rVV10": 1.18, "HSE06-D3(BJ)": 1.15, "rev-vdW-DF2": 1.0, "RPBE": 0.56}, "agreement": "The slab's 3 methods with dispersion span 0.18 eV, or 15% of r²SCAN+rVV10's value.", "zero_point_term_to_add_eV": {"r²SCAN+rVV10": -0.12}}, {"quantity": "reverse barrier", "definition": "The energy of the saddle less that of the path's end.", "eV": {"r²SCAN+rVV10": 1.17, "HSE06-D3(BJ)": 1.19, "rev-vdW-DF2": 1.12, "RPBE": 1.16}, "agreement": "The slab's 3 methods with dispersion span 0.07 eV, or 6% of r²SCAN+rVV10's value.", "zero_point_term_to_add_eV": {"r²SCAN+rVV10": -0.16}}, {"quantity": "largest rise", "definition": "Each method's own largest rise from one state to a later one, between the reactants and the products, among the states that it calculated. In r²SCAN+rVV10 it's from the surface before the step to the products apart.", "eV": {"r²SCAN+rVV10": 1.74, "HSE06-D3(BJ)": 1.7, "rev-vdW-DF2": 1.58, "RPBE": 0.56}, "agreement": "The slab's 3 methods with dispersion span 0.16 eV, or 9% of r²SCAN+rVV10's value."}, {"quantity": "reaction energy", "definition": "The energy of the products apart less that of the surface before the step. It's negative where the step releases energy. The surface after was relaxed from this path's end, and may not be in its lowest form.", "eV": {"r²SCAN+rVV10": 1.74, "HSE06-D3(BJ)": 1.66, "rev-vdW-DF2": 1.46, "RPBE": -0.67}, "agreement": "The slab's 3 methods with dispersion agree on the sign, and span 0.28 eV, or 16% of r²SCAN+rVV10's value. RPBE, without dispersion, has the opposite sign to r²SCAN+rVV10."}, {"quantity": "reaction energy to the lowest product found", "definition": "The same equation's energy, to the lowest product of a separate search over sites and conformers, which a learned potential proposed and DFT relaxed. No path to that product was calculated. This case's series take this value. Its route or site, before it relaxed: at an OH bonded to two Hf and one Ta, with that group's own hydrogen. In it O115 is bonded to Ta120, Hf100 and Hf95; Ta120 is bonded to N125, O105, O101, O115 and N152.", "eV": {"r²SCAN+rVV10": 1.03, "HSE06-D3(BJ)": 0.92, "rev-vdW-DF2": 0.88, "RPBE": -0.87}, "agreement": "The slab's 3 methods with dispersion agree on the sign, and span 0.15 eV, or 15% of r²SCAN+rVV10's value. RPBE, without dispersion, has the opposite sign to r²SCAN+rVV10."}, {"quantity": "reaction energy before anything leaves", "definition": "The energy of the path's end less that of the surface before the step.", "eV": {"r²SCAN+rVV10": 0.02, "HSE06-D3(BJ)": -0.04, "rev-vdW-DF2": -0.13, "RPBE": -0.6}, "agreement": "The slab's 3 methods with dispersion lie on both sides of zero, and span 0.15 eV.", "zero_point_term_to_add_eV": {"r²SCAN+rVV10": 0.04}}, {"quantity": "desorption energy of what leaves", "definition": "The energy of the products apart less that of the path's end. It includes the surface's relaxation afterwards, and no barrier to it was searched for.", "eV": {"r²SCAN+rVV10": 1.73, "HSE06-D3(BJ)": 1.7, "rev-vdW-DF2": 1.58, "RPBE": -0.07}, "agreement": "The slab's 3 methods with dispersion agree on the sign, and span 0.15 eV, or 9% of r²SCAN+rVV10's value. RPBE, without dispersion, has the opposite sign to r²SCAN+rVV10."}], "rate_constants": {"about": "log₁₀ of rates in s⁻¹ over one saddle at one site, by harmonic transition-state theory. Each takes its method's energies, and r²SCAN+rVV10's quantum vibrations of the atoms that the zero-point terms cover, with those under 50 cm⁻¹ raised to that. The spread is that of the methods with dispersion. It isn't the whole error, since tunnelling, other paths, anharmonic motion and the other atoms' entropy are left out. None is given where a barrier is too low for the theory, or from a molecule that the method binds by under 3kT. They haven't been checked against measurements, and aren't rates of growth or etching.", "tables": [{"of": "From the surface before the step over the saddle. The products lie above this saddle, so the whole step can be far slower.", "rates": [{"celsius": 100, "log10_per_second": {"r²SCAN+rVV10": -1.7, "HSE06-D3(BJ)": -1.2, "rev-vdW-DF2": 0.9, "RPBE": 6.8}, "spread_in_decades": 2.6}, {"celsius": 200, "log10_per_second": {"r²SCAN+rVV10": 1.4, "HSE06-D3(BJ)": 1.8, "rev-vdW-DF2": 3.4, "RPBE": 8.1}, "spread_in_decades": 2.0}, {"celsius": 300, "log10_per_second": {"r²SCAN+rVV10": 3.4, "HSE06-D3(BJ)": 3.7, "rev-vdW-DF2": 5.1, "RPBE": 8.9}, "spread_in_decades": 1.7}, {"celsius": 400, "log10_per_second": {"r²SCAN+rVV10": 4.8, "HSE06-D3(BJ)": 5.1, "rev-vdW-DF2": 6.2, "RPBE": 9.5}, "spread_in_decades": 1.4}]}, {"of": "Backwards from the path's end over the saddle. The molecule can desorb instead, so this doesn't rank gases by how readily they react.", "rates": [{"celsius": 100, "log10_per_second": {"r²SCAN+rVV10": -0.8, "HSE06-D3(BJ)": -1.2, "rev-vdW-DF2": -0.3, "RPBE": null}, "spread_in_decades": 0.9}, {"celsius": 200, "log10_per_second": {"r²SCAN+rVV10": 2.1, "HSE06-D3(BJ)": 1.9, "rev-vdW-DF2": 2.6, "RPBE": null}, "spread_in_decades": 0.7}, {"celsius": 300, "log10_per_second": {"r²SCAN+rVV10": 4.1, "HSE06-D3(BJ)": 3.8, "rev-vdW-DF2": 4.4, "RPBE": null}, "spread_in_decades": 0.6}, {"celsius": 400, "log10_per_second": {"r²SCAN+rVV10": 5.4, "HSE06-D3(BJ)": 5.2, "rev-vdW-DF2": 5.7, "RPBE": null}, "spread_in_decades": 0.5}]}]}, "notes": ["HSE06-D3(BJ)'s exact exchange is on VASP's coarser grid (PRECFOCK = Fast). "], "states": {"about": "All of these are r²SCAN+rVV10's, unless a key names another method. An atom's number is its place in the cell, and a bonded neighbour is any atom within about 1.3 times the sum of the covalent radii, which at a saddle can be a mere contact. Energies count from the surface before the step, with any arriving gas far away. An imaginary wavenumber is from DFT's curvature along a direction that the optimiser's model gave, so its size is roughly a lower limit. A slab's gap and edges are those of the whole thin slab at its k-points, surface states and underside included, so they aren't the material's own. Where a molecule has no bound empty level, its LUMO is a state of its box. The dipole is the whole cell's, and is positive where its positive end is on top. Bader's charges are from VASP's smooth valence density, in basins that critic2 found, and in tests lay up to 0.23 e from those of our DFT code (about 6% of Si's, and 10% of H's). ", "in_order": [{"state": "the surface before the step", "is": "a minimum", "energy_eV": 0.0, "lengths_Å": {"H118–N152": 4.85, "O115–H118": 0.96, "Hf99–N152": 2.55, "Ta120–N152": 2.15}, "bonded_neighbours_Å": {"Hf99": "O106 2.01, O90 2.07, O101 2.12, O114 2.13, O88 2.16, O81 2.48, N152 2.55", "O115": "H118 0.96, Hf100 2.16, Hf95 2.37, Ta120 2.17", "H118": "O115 0.96", "Ta120": "N125 1.78, N137 2.02, N152 2.15, O101 2.16, O115 2.17, O105 2.32", "N152": "C153 1.48, C151 1.50, Ta120 2.15, Hf99 2.55"}, "bader_charges_e": {"Hf99": 2.64, "O115": -1.35, "H118": 0.67, "Ta120": 2.58, "N152": -1.26}, "gap_eV": {"r²SCAN+rVV10": 3.4, "HSE06-D3(BJ)": 4.33}, "band_edges_from_the_vacuum_eV": {"r²SCAN+rVV10": {"highest_filled": -5.24, "lowest_empty": -1.85}, "HSE06-D3(BJ)": {"highest_filled": -5.83, "lowest_empty": -1.5}}, "dipole_e_Å": 0.27}, {"state": "the path's start", "is": "a minimum", "energy_eV": 0.32, "lengths_Å": {"H118–N152": 3.09, "O115–H118": 0.96, "Hf99–N152": 4.47, "Ta120–N152": 2.01}}, {"state": "the saddle", "is": "a saddle", "energy_eV": 1.18, "lengths_Å": {"H118–N152": 1.53, "O115–H118": 1.1, "Hf99–N152": 4.96, "Ta120–N152": 2.14}, "angles_deg": {"O115–H118–N152": 145, "Hf99–N152–H118": 79, "Ta120–N152–H118": 71}, "imaginary_wavenumber_per_cm": 560, "bonded_neighbours_Å": {"Hf99": "O106 2.00, O88 2.06, O90 2.07, O101 2.08, O114 2.15, O81 2.33", "O115": "H118 1.10, Hf100 2.11, Hf95 2.21, Ta120 2.27", "H118": "O115 1.10, Ta120 2.19", "Ta120": "N125 1.78, N137 2.00, N152 2.14, O105 2.10, O115 2.27, O101 2.42, H118 2.19", "N152": "C153 1.47, C151 1.47, Ta120 2.14"}, "bader_charges_e": {"Hf99": 2.61, "O115": -1.35, "H118": 0.61, "Ta120": 2.55, "N152": -1.26}, "gap_eV": {"r²SCAN+rVV10": 3.19, "HSE06-D3(BJ)": 4.13}, "dipole_e_Å": 0.25}, {"state": "the path's end", "is": "a minimum", "energy_eV": 0.02, "lengths_Å": {"H118–N152": 1.03, "O115–H118": 2.17, "Hf99–N152": 5.01, "Ta120–N152": 2.35}, "bonded_neighbours_Å": {"Hf99": "O106 2.00, O88 2.06, O90 2.07, O101 2.08, O114 2.16, O81 2.32", "O115": "Hf100 2.03, Hf95 2.11, Ta120 2.07", "H118": "N152 1.03", "Ta120": "N125 1.79, N137 2.03, N152 2.35, O115 2.07, O105 2.09, O101 2.33", "N152": "H118 1.03, C153 1.49, C151 1.50, Ta120 2.35"}, "bader_charges_e": {"Hf99": 2.61, "O115": -1.28, "H118": 0.49, "Ta120": 2.6, "N152": -1.2}, "gap_eV": {"r²SCAN+rVV10": 3.6, "HSE06-D3(BJ)": 4.53}, "dipole_e_Å": 0.44}, {"state": "the surface after the step", "is": "a minimum", "bonded_neighbours_Å": {"Hf99": "O106 2.00, O88 2.06, O101 2.08, O90 2.08, O114 2.16, O81 2.30", "O115": "Ta120 1.97, Hf100 2.10, Hf95 2.16", "Ta120": "N125 1.79, N137 2.02, O105 1.97, O115 1.97, O101 2.36"}, "bader_charges_e": {"Hf99": 2.61, "O115": -1.25, "Ta120": 2.58}, "gap_eV": {"r²SCAN+rVV10": 3.05, "HSE06-D3(BJ)": 4.0}, "band_edges_from_the_vacuum_eV": {"r²SCAN+rVV10": {"highest_filled": -5.21, "lowest_empty": -2.16}, "HSE06-D3(BJ)": {"highest_filled": -5.79, "lowest_empty": -1.79}}, "dipole_e_Å": 0.15}, {"state": "the leaving gas", "is": "a molecule of C₄H₁₁N", "lengths_Å": {"H118–N152": 1.02}, "bonded_neighbours_Å": {"H118": "N152 1.02", "N152": "H118 1.02, C151 1.46, C153 1.46"}, "bader_charges_e": {"H118": 0.4, "N152": -1.16}, "homo_lumo_gap_eV": {"r²SCAN+rVV10": 5.1, "HSE06-D3(BJ)": 5.55}}]}, "structures": {"about": "Positions in Å of the reacting groups and the atoms that hold them, with the vacuum along +z. The slab is periodic in its plane, so two bonded atoms may be printed a cell apart. The minima and saddles are r²SCAN+rVV10's.", "the path's start": "O81 2.72 6.48 14.17; O88 3.21 3.97 14.51; O90 5.00 6.93 15.26; Hf95 6.70 2.76 15.50; Hf99 3.84 5.38 15.98; Hf100 8.85 5.40 15.72; O101 5.57 4.23 16.40; O105 7.40 6.34 16.72; O106 2.27 6.41 16.67; O114 2.82 3.83 17.07; O115 8.04 3.85 17.01; H118 8.59 3.19 17.46; Ta120 6.56 4.90 18.24; N125 7.79 5.44 19.44; N137 4.91 6.19 18.50; C150 7.81 1.68 20.13; C151 6.74 2.74 20.42; N152 6.05 3.21 19.21; C153 5.14 2.16 18.72; C154 3.93 1.89 19.62; H155 8.29 1.37 21.07; H156 8.59 2.09 19.48; H157 7.41 0.79 19.65; H158 7.20 3.60 20.89; H159 6.01 2.32 21.12; H160 4.81 2.44 17.71; H161 5.70 1.22 18.59; H162 3.26 1.18 19.12; H163 4.22 1.46 20.57; H164 3.36 2.80 19.82", "the saddle": "O81 2.73 6.46 14.15; O88 3.18 3.94 14.45; O90 5.01 6.93 15.26; Hf95 6.68 2.86 15.57; Hf99 3.85 5.31 15.83; Hf100 8.88 5.36 15.75; O101 5.56 4.37 16.55; O105 7.44 6.42 16.75; O106 2.39 6.41 16.66; O114 2.87 3.81 17.01; O115 8.08 3.84 16.97; H118 7.81 3.26 17.87; Ta120 6.91 5.20 18.38; N125 8.34 5.66 19.33; N137 5.58 6.16 19.52; C150 8.77 1.65 19.75; C151 7.77 2.72 20.20; N152 6.91 3.19 19.10; C153 5.78 2.26 18.92; C154 4.65 2.44 19.92; H155 9.35 1.29 20.61; H156 9.46 2.06 19.02; H157 8.26 0.79 19.30; H158 8.30 3.57 20.61; H159 7.15 2.32 21.01; H160 5.36 2.40 17.91; H161 6.15 1.23 18.94; H162 3.87 1.68 19.75; H163 5.00 2.34 20.95; H164 4.19 3.42 19.82", "the path's end": "O81 2.72 6.46 14.15; O88 3.18 3.94 14.45; O90 5.01 6.92 15.27; Hf95 6.71 2.87 15.56; Hf99 3.83 5.31 15.84; Hf100 8.85 5.35 15.73; O101 5.50 4.32 16.57; O105 7.42 6.43 16.80; O106 2.38 6.41 16.66; O114 2.82 3.80 17.01; O115 8.01 3.89 16.87; H118 7.31 2.40 18.28; Ta120 6.96 5.01 18.26; N125 8.36 5.38 19.29; N137 5.59 5.85 19.51; C150 8.49 1.30 20.00; C151 7.51 2.43 20.28; N152 6.75 2.80 19.05; C153 5.48 2.02 18.96; C154 4.39 2.44 19.92; H155 9.01 1.00 20.91; H156 9.24 1.63 19.27; H157 7.99 0.42 19.58; H158 8.05 3.32 20.62; H159 6.80 2.15 21.06; H160 5.13 2.12 17.93; H161 5.73 0.95 19.10; H162 3.52 1.79 19.77; H163 4.70 2.36 20.96; H164 4.08 3.47 19.73"}, "notes_on_the_results": {"doubts": ["This path's product lies 0.7 eV above the lowest that was found in r²SCAN+rVV10, so the rise to it is this path's alone, and the step's may be far lower."]}, "run_times": ["search for the lowest product with the learned potential PET-MAD and D3(BJ), 2 runs (164 to 180 atoms): 972 to 1,471 s each on 16 vCPUs (AMD EPYC).", "first guesses at the step's saddles with the learned potential PET-MAD and D3(BJ), 2 runs (164 to 180 atoms): 1,179 to 1,197 s each on 16 vCPUs (AMD EPYC).", "relaxations with a learned potential, and not DFT, 2 runs (148 to 164 atoms): 19 to 91 s each on one shared H100.", "checks of the proposed structures with the learned potential PET-MAD and D3(BJ), 3 runs (164 to 180 atoms): 118 to 303 s each on 8 vCPUs (AMD EPYC).", "r²SCAN+rVV10 relaxation in VASP, with the learned potential PET-MAD choosing the steps, 12 runs (120 to 164 atoms): 666 to 1,740 s each on 32 vCPUs (AMD EPYC, Intel Xeon).", "r²SCAN+rVV10 single point in VASP, after a rough start in RPBE, 15 runs (120 to 164 atoms): 302 to 1,578 s each on 32 vCPUs (AMD EPYC, Intel Xeon).", "r²SCAN+rVV10 relaxation of a molecule in VASP, with the learned potential PET-MAD choosing the steps, 4 runs (16 to 60 atoms): 117 to 10,373 s each on 8 vCPUs (AMD EPYC, Intel Xeon).", "r²SCAN+rVV10 single point of a molecule in VASP, after a rough start in RPBE, 3 runs (16 to 60 atoms): 114 to 780 s each on 8 vCPUs (AMD EPYC, Intel Xeon).", "relaxations with the learned potential PET-MAD and D3(BJ), 2 runs (148 to 164 atoms): 105 to 318 s each on 16 vCPUs (AMD EPYC, Intel Xeon).", "search for the step's paths with the learned potential PET-MAD and D3(BJ) (164 atoms): 9,272 s on 16 vCPUs (AMD EPYC).", "searches for saddles and their ends with a learned potential, and not DFT, 3 runs (164 atoms): 43 to 256 s each on one shared H100.", "turning groups about their bonds, with no energies: 6 s on 4 vCPUs (AMD EPYC).", "r²SCAN+rVV10 search for saddles and their ends in VASP, with the learned potential PET-MAD choosing the steps (164 atoms): 20,190 s on 32 vCPUs (Intel Xeon).", "rev-vdW-DF2 single point in VASP, after a rough start in RPBE, 5 runs (148 to 164 atoms): 392 to 1,585 s each on 16 vCPUs (AMD EPYC, Intel Xeon).", "RPBE single point in VASP, after a rough start in RPBE, 5 runs (148 to 164 atoms): 243 to 1,056 s each on 16 vCPUs (AMD EPYC, Intel Xeon).", "HSE06-D3(BJ) single point in VASP, after a rough start in RPBE, 5 runs (148 to 164 atoms): 826 to 4,133 s each on 32 vCPUs (AMD EPYC, Intel Xeon).", "rev-vdW-DF2 single point of a molecule in VASP, after a rough start in RPBE (16 atoms): 123 s on 8 vCPUs (Intel Xeon).", "RPBE single point of a molecule in VASP, after a rough start in RPBE (16 atoms): 42 s on 8 vCPUs (AMD EPYC).", "HSE06-D3(BJ) single point of a molecule in VASP, after a rough start in RPBE (16 atoms): 100 s on 8 vCPUs (Intel Xeon).", "r²SCAN+rVV10 force constants by finite differences in VASP, 4 runs (148 to 164 atoms): 9,459 to 15,476 s each on 32 vCPUs (Intel Xeon).", "r²SCAN+rVV10 force constants by finite differences in VASP (16 atoms): 4,610 s on 8 vCPUs (Intel Xeon)."]}